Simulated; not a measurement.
{"formula": "Ru", "space_group": "P6_3/mmc", "property": "dilute substitutional solute", "of": {"solute": "Hf"}, "method": {"name": "r²SCAN supercell, relaxed in a fixed cell and corrected for its strain", "program": "dft", "known_error": "In pure non-magnetic metals, plain r²SCAN missed 22 measured heats of solution by 0.13 eV on average and up to 0.5, 32 changes of volume by 0.6 Å³ and up to 3.8, with transition metals' the worst, and 18 bindings with a vacancy by 0.07 eV and up to 0.2, and all three heats at saturation were 0.3 to 0.7 eV too high."}, "notes": ["One atom of Hf took the place of one of Ru in a supercell of 48 atoms that repeats every 9.4 Å, and the atoms were relaxed in the fixed cell.", "No site between the atoms was calculated. Each relaxation kept its starting symmetry, so a lower form with less would have been missed. Zero-point motion and the entropy of vibrations are left out."], "structure": {"cell": {"a": 2.704, "c": 4.261}, "sites": [["Ru", "2c", "1/3", "2/3", 0.25]], "relaxed_in": "r²SCAN", "starting_structure": "a measured one from the Crystallography Open Database"}, "values": {"replaces": "Ru", "heat_of_solution_from_its_element_eV": -0.54, "heat_of_solution_at_saturation_eV": 1.19, "change_of_volume_Å3_per_solute_atom": 6.3, "strongest_binding_with_a_neighbouring_vacancy_eV": 0.39}, "ground_state": {"method": "r²SCAN", "program": "dft", "energy_above_hull_meV_per_atom": 0, "magnetic_order": "none"}, "notes_on_the_results": {"notes": ["Its heat of solution is −0.54 eV, counted from hcp Hf (space group P6_3/mmc), so dissolving it gives off heat. At saturation the heat is 1.19 eV, with a chemical potential, counted from the element at 0 K, of −1.73 eV for Hf, in equilibrium with solid HfRu from the Materials Project. The higher that is, the less dissolves.", "Relaxing moves the nearest atoms: 12 Ru by 0.05 Å outwards on average. By the cell's stress and the host's bulk modulus, each atom of Hf would swell the crystal by 6.3 Å³, or 47% of a mean atom's volume. For the fixed cell's strain, 0.04 eV has been taken off its energy there. No moment was put on the solute.", "Its binding energy with a vacancy of Ru at 2.64 Å is 0.39 eV, so they attract. There the Hf moves 0.23 Å towards the empty site. With other neighbours it is 0.36 eV for Ru at 2.70 Å. Each is counted from the solute and the vacancy in cells of their own, with every cell corrected for its strain."]}, "run_times": {"this_property": ["Choice of a supercell: 3 s on 16 vCPUs (AMD EPYC).", "r²SCAN single point, 3 runs (2 atoms, 5,184 k-points): 7 to 11 s each on 4 vCPUs (AMD EPYC), summing to 25 s.", "r²SCAN single point, 8 runs: from 50 s (48 atoms, 3×3×3 k-mesh, spin-polarised) to 4.6 min (47 atoms, 6×6×6 k-mesh) on 16 vCPUs (AMD EPYC), summing to 18 min.", "r²SCAN relaxation in a fixed cell, 8 runs (3×3×3 k-mesh): from 26 s (48 atoms, 4 steps) to 82 s (47 atoms, 5 steps) on 16 vCPUs (AMD EPYC), summing to 6.5 min.", "Together these used 6.5 vCPU-hours.", "Its runs, timed or not, include those on the perfect crystal, but not any shared ones behind its elements' energies and its competing phases."]}}